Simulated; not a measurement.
{"formula": "CsBe2NpCl8", "space_group": "R-3", "property": "band gap", "method": {"name": "HSE06, without phonons or spin–orbit coupling", "program": "dft", "known_error": "We have no test on such magnets, and in our tests on four magnetic dioxides of actinides HSE06 missed the measured gap by 0.3 eV on average."}, "notes": ["The least direct gap is taken within one spin.", "Spin–orbit coupling, which is left out, splits a partly filled f shell, and may change this gap markedly.", "Coordinates of k are in the reciprocal axes of the conventional cell.", "The remaining notes are on the crystal's structure and ground state.", "A partly filled 5f shell has several states in r²SCAN, and a calculation can end in one that is up to 0.1 eV per atom above the lowest, with another gap and another ranking of the magnetic orders.", "The ground state's moments on neptunium are the spins alone, without the orbital moments that spin–orbit coupling brings. The real moments on neptunium, and their order, may be quite different, or they may vanish.", "r²SCAN puts the filled 5f levels of neptunium too high and the empty ones too low, so the real gap may be much wider than r²SCAN's, as it was by 1.5 to 2 eV in our tests of three dioxides.", "r²SCAN+rVV10 can choose the wrong magnetic order, or give one to a crystal that really has none."], "caution": "The crystal's structure or ground state is in some doubt; see the notes after the results.", "values": {"band_gap_eV": 3.88, "gap_type": "indirect, but nearly direct", "valence_top_at": "Γ", "conduction_bottom_at": "zone-boundary point k = (0, 0.5, 1)", "least_direct_gap_eV": 3.89, "least_direct_gap_at": "zone-boundary point k = (0, 0.5, 1)", "band_gap_with_spin_orbit_eV": null}, "structure": {"cell": {"a": 6.218, "c": 27.868}, "sites": [["Cs", "3a", 0, 0, 0], ["Be", "6c", 0, 0, 0.253], ["Np", "3b", 0, 0, 0.5], ["Cl", "6c", 0, 0, 0.3223], ["Cl", "18f", 0.0141, 0.3165, 0.7743]], "relaxed_in": "r²SCAN+rVV10", "starting_structure": "a calculated one from the Alexandria database"}, "ground_state": {"method": "r²SCAN+rVV10", "program": "dft", "energy_above_hull_meV_per_atom": 55, "band_gap_eV": 1.94, "band_gap_with_spin_orbit_eV": 1.89, "magnetic_order": "ferromagnetic", "kind_of_order_is_decided_in_this_method": false}, "notes_on_the_results": {"notes": ["Both edges belong to the majority spin.", "HSE06 with spin–orbit coupling isn't set up here for magnets. The change that the coupling makes in r²SCAN+rVV10 would leave a gap of 3.83 eV, but what it does to this partly filled shell there needn't hold in HSE06.", "The remaining notes are on the crystal's structure and ground state.", "The crystal's relaxation moved far from the starting structure.", "The magnetic order is undecided, since the lowest states are too close to rank with confidence."]}, "run_times": {"this_property": ["HSE06 single point with band energies, 2 runs (12 atoms, 25 k-points, bands at 3 k-points, spin-polarised): 2.2 to 2.7 min each on 16 vCPUs (Intel Xeon).", "PBEsol+U single point, 2 runs (12 atoms, 16 k-points, spin-polarised): 10 to 33 s each on 4 vCPUs (Intel Xeon).", "PBEsol+U search for the lowest filling of the orbitals (12 atoms, 16 k-points, spin-polarised, light settings): 42 s on 4 vCPUs (Intel Xeon).", "Together these used 83 vCPU-minutes."]}}